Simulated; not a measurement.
{"title": "Selective deposition: binding and first reactions of Mo(PhEt)₂ [bis(ethylbenzene)molybdenum] on α-cristobalite SiO₂(101) with 4.9 Cl per nm²", "notation": "A star marks what is bound to the surface. PhEt is ethylbenzene.", "series": [{"series": "Selective deposition: Mo(PhEt)₂ [bis(ethylbenzene)molybdenum] on each surface", "what_changes": "the surface"}, {"series": "Selective deposition: each precursor on α-cristobalite SiO₂(101) with 4.9 Cl per nm²", "what_changes": "the precursor"}], "method": {"slab": "The slab was cut from the bulk crystal, with two sheets of tetrahedra. Its lowest layers are held at the bulk's places, and their cut bonds are capped with H. Its top was annealed with the learned potential PET-MAD-S 1.6, and r²SCAN+rVV10 then chose among several forms. For this record DFT relaxed all but the 40 held atoms of the slab's 104 (Si₃₂H₈O₅₆Cl₈), in a periodic cell of 12.86 by 12.86 Å at 99° (1.63 nm²) that is 32.5 Å high.", "dft": "Plane-wave PAW DFT, with a cutoff of 540 eV (around which the plane waves fade out), the Γ point alone, Gaussian smearing of 0.01 eV and a dipole correction. Each gas is one molecule in a box, at the same cutoff. Structures were converged on r²SCAN+rVV10's own forces, to 0.03 eV/Å unless a doubt says otherwise, by our optimiser, in which a learned potential only chooses the next point. Each energy is then a single point with a search for lower electronic states, magnetic ones included. The values in HSE06-D3(BJ), optB88-vdW, rev-vdW-DF2 and ωB97M-V are such single points on r²SCAN+rVV10's structures, and not those methods' own minima or saddles.", "search_for_poses": "Poses of the whole molecule were proposed by the learned potential PET-MAD-S 1.6.0 and another learned potential, from 240 starts and by brief heating. DFT relaxed 7 of the lowest. The bound state is the lowest that stayed whole, of those and of the reactions' own starts, and a lower one may exist.", "search_for_reactions": "The sorts of reaction were chosen by rule, from the molecule's groups and the face's sites. Each was searched with the potential PET-MAD (PET-MAD-S 1.6, learned from r²SCAN without spin), with D3(BJ) added, from many docked starts at a few sites of each kind and from the lowest poses, by climbing from half-made bonds and by driving them. A second search with a learned potential proposed further paths. DFT followed the likeliest paths of the likeliest sorts, going by their tops and by how firmly their products are held. A product is its own path's, where one was joined, and a lower one may lie at another site. A saddle has a negative curvature in DFT, and was followed down on both sides. No barrier was searched for between the gas, the bound state and a path's own start. A lower path, or another reaction altogether, may exist.", "warnings": "The optimiser's points go through the program's interface for dynamics, which can warn of a trajectory's energy whenever the search jumps to an unrelated structure. A real change of electronic state at a given structure shows against its single point, and is then listed as a doubt.", "states": "All of these are r²SCAN+rVV10's, unless a key names another method. An atom's number is its place in the cell, and a bonded neighbour is any atom within about 1.3 times the sum of the covalent radii, which at a saddle can be a mere contact. An imaginary wavenumber is from DFT's curvature along a direction that the optimiser's model gave, so its size is a lower limit. A slab's gap and edges are those of the whole thin slab at its k-points, surface states and underside included, so they aren't the material's own. Where a molecule has no bound empty level, its LUMO is a state of its box. The dipole is the whole cell's, and is positive where its positive end is on top. Lists of vibrations hold the other atoms still, and so can give a smaller imaginary one. Positions are those of the molecule and the atoms that hold it, with the vacuum along +z."}, "known_errors": ["This method's transition states missed our check against measurements: r²SCAN+rVV10 put 18 of 19, mostly of small molecules on silicon and metals, lower against the gas than experiments do, and was off by 0.38 eV on average (76% of their mean size, or 3.7 decades in a rate at 250 °C), and rev-vdW-DF2 by 0.30 eV (59%). A second check judged r²SCAN+rVV10's mean errors by pass marks that we fixed beforehand. Its measurements are mostly of small molecules, and its desorptions mostly of weakly bound ones, near 200 K. The 55 free-energy barriers to desorption from metals were 22% off, mostly too high, which passes, but is no better than guessing one value for all (rev-vdW-DF2 was 30% off, mostly too low, and misses). Without Au and Ag r²SCAN+rVV10's error is 32%, which would miss. The 31 on bare oxides and graphite were 18% off, which passes (rev-vdW-DF2 was 29% off, and misses). The 20 prefactors of desorption were 1.5 decades off, mostly too high, which only just passes, but is no better than guessing one value for all. The 16 free-energy barriers to a first reaction on metals were 26% off, mostly too low, which misses (rev-vdW-DF2 was 26% off, mostly too low, and misses). The 14 free-energy barriers to a layer's decomposition on metals were 51% off, mostly too high, which misses, and is no better than guessing one value for all (rev-vdW-DF2 was 50% off, and misses). The worst was four times too high, in a perfect layer that left its fragments no free site, and 3 more layers gave no value. The 10 chances that a precursor reacts at a collision were 4.2 decades off, too high in 8, which misses, and is no better than guessing one value for all (rev-vdW-DF2 was 4.0 decades off, too high in 8, and misses). About half of those references are our estimates from the dose that saturates a face, whereas the calculation is for its best site. The 12 chances that H₂ or CH₄ reacts at a collision with a metal were 1.6 decades off, too high in 12, which passes (rev-vdW-DF2 was 1.0 decades off, too high in 10, and passes). The 43 full layers' densities were 27% off, which misses. On metals the outcome was right for 42 of 43 molecules that react on heating, and 18 of 27 that leave whole, which misses. Another 5 of its slowest cases hadn't ended. No rate was checked for a precursor of Mo, Ru or Hf, on a native oxide, or for any precursor on a layer.", "In r²SCAN+rVV10, 39 bound states moved by 0.02 eV on average (1% of the binding), and by 0.2 eV at most. The tops of 34 fastest reactions moved by 0.11 eV (11% of the barrier): four were lower by 0.1 to 0.5 eV, and three were higher, the worst by 0.8 and 1.2 eV. Once a slower reaction's top fell by 0.5 eV, which made it the fastest. Both searches share their potentials and their rules for sites, so they can miss the same path.", "Outside the rates, energies are electronic ones, extrapolated to no smearing, with no zero-point, thermal or entropy terms and no spin–orbit coupling. They hold for this slab and coverage, and the slab's size wasn't varied for this case.", "The face is one ideal slab, without steps, defects or impurities other than any that its description names, and it carries one such molecule in each cell.", "These are calculated steps on ideal slabs, and no forecast of whether or where a film grows, even where the methods agree. A rule that we built on such steps called 22 of 50 published cases of selective deposition rightly (44%), where always saying “no selectivity” gets 25."], "binding": {"value": {"quantity": "adsorption energy, which is negative where it binds. With its sign turned it's the barrier to desorption, if none lies in the way of adsorption", "eV": {"r²SCAN+rVV10": -0.64, "HSE06-D3(BJ)": -0.74, "optB88-vdW": -0.88, "rev-vdW-DF2": -0.58, "ωB97M-V": -0.76}, "agreement": "The slab's 5 methods with dispersion agree on the sign, and span 0.30 eV, or 47% of r²SCAN+rVV10's value."}, "relaxed_poses_above_the_lowest_in_r²SCAN+rVV10_eV": "0.00, 0.04, 0.05, 0.08, 0.09, 0.14, 1.54 (it reacted). These are the relaxations' own energies, before any search for a lower magnetic state.", "held_by": "no bond or hydrogen bond, going by distances", "shortest_distances_Å": {"its H to the face's Cl": 2.79}, "states": {"the surface alone": {"bonded_neighbours_Å": {"Cl98": "Si74 2.02", "Cl100": "Si76 2.02"}, "bader_charges_e": {"Cl98": -0.78, "Cl100": -0.78}, "gap_eV": {"r²SCAN+rVV10": 6.78, "HSE06-D3(BJ)": 7.74}, "band_edges_from_the_vacuum_eV": {"r²SCAN+rVV10": {"highest_filled": -8.57, "lowest_empty": -1.79}, "HSE06-D3(BJ)": {"highest_filled": -9.26, "lowest_empty": -1.52}}, "dipole_e_Å": -0.64}, "the free molecule": {"bonded_neighbours_Å": {"Mo105": "12 C at 2.27 to 2.28", "H123": "C113 1.09", "H135": "C125 1.09"}, "bader_charges_e": {"Mo105": 1.01, "H123": 0.02, "H135": -0.02}, "homo_lumo_gap_eV": {"r²SCAN+rVV10": 1.87, "HSE06-D3(BJ)": 2.75}}, "the bound molecule": {"bonded_neighbours_Å": {"Cl98": "Si74 2.02", "Cl100": "Si76 2.02", "Mo105": "12 C at 2.27 to 2.29", "H123": "C113 1.09", "H135": "C125 1.09"}, "bader_charges_e": {"Cl98": -0.78, "Cl100": -0.79, "Mo105": 1.01, "H123": 0.03, "H135": -0.01, "sum over the atoms from the gas": 0.02}, "gap_eV": {"r²SCAN+rVV10": 1.36, "HSE06-D3(BJ)": 2.21}, "dipole_e_Å": -0.57}}, "vibrations": {"method": "r²SCAN+rVV10, harmonic, with imaginary wavenumbers written as negative", "moving_atoms": "C16H20Mo", "zero_point_energy_less_the_reactants_eV": 0.02, "wavenumbers_per_cm": [3168, 3165, 3156, 3154, 3148, 3146, 3139, 3138, 3137, 3137, 3096, 3096, 3095, 3087, 3061, 3049, 3021, 3018, 3011, 3005, 1543, 1524, 1503, 1497, 1491, 1488, 1482, 1477, 1470, 1468, 1463, 1460, 1428, 1425, 1418, 1402, 1393, 1387, 1337, 1332, 1328, 1322, 1265, 1256, 1213, 1209, 1155, 1154, 1146, 1135, 1092, 1083, 1074, 1068, 1024, 1022, 1016, 1011, 1000, 997, 970, 968, 919, 915, 908, 892, 869, 842, 839, 825, 814, 798, 791, 784, 770, 758, 669, 664, 645, 610, 588, 567, 501, 466, 456, 447, 434, 391, 372, 358, 347, 344, 331, 323, 247, 242, 234, 219, 171, 136, 122, 107, 85, 78, 59, 51, 33, 31, 25, 16, 13]}, "positions_Å": "Si74 14.21 10.49 12.30; Si76 10.48 13.67 12.28; Cl98 14.18 11.16 14.21; Cl100 10.41 14.38 14.17; Mo105 9.88 12.47 17.85; C106 14.18 14.23 18.86; C107 13.23 13.14 18.36; C108 11.79 13.53 18.53; C109 11.06 13.15 19.68; C110 9.71 13.55 19.85; C111 9.08 14.35 18.86; C112 9.81 14.75 17.71; C113 11.15 14.34 17.55; H114 15.23 13.94 18.72; H115 14.02 15.17 18.31; H116 14.02 14.43 19.92; H117 13.42 12.21 18.89; H118 13.43 12.95 17.30; H119 11.53 12.53 20.43; H120 9.16 13.24 20.73; H121 8.04 14.64 18.98; H122 9.33 15.35 16.95; H123 11.71 14.63 16.67; C124 12.19 8.72 16.05; C125 12.09 9.96 16.94; C126 10.69 10.51 16.99; C127 9.82 10.20 18.07; C128 8.49 10.68 18.10; C129 8.00 11.47 17.03; C130 8.86 11.78 15.94; C131 10.19 11.31 15.93; H132 13.21 8.34 16.02; H133 11.54 7.92 16.41; H134 11.88 8.95 15.03; H135 12.76 10.73 16.57; H136 12.41 9.72 17.96; H137 10.19 9.60 18.89; H138 7.84 10.45 18.94; H139 6.99 11.85 17.05; H140 8.48 12.40 15.13; H141 10.85 11.57 15.11"}, "reactions": [{"sort": "loss of its PhEt to the gas", "equation": "Mo(PhEt)₂ → Mo(PhEt)* + PhEt", "outcome": "DFT joined no sound path from the reactants to the product. A further search near the proposed top found a saddle.", "doubts": ["Some of these results are doubtful; see the notes after them."], "values": [{"quantity": "barrier, from the bound molecule to the highest saddle", "eV": {"r²SCAN+rVV10": 2.55, "HSE06-D3(BJ)": 2.53, "optB88-vdW": 2.42, "rev-vdW-DF2": 2.57, "ωB97M-V": 2.53}, "agreement": "The slab's 5 methods with dispersion span 0.15 eV, or 6% of r²SCAN+rVV10's value."}, {"quantity": "energy of the highest saddle, from the reactants apart", "eV": {"r²SCAN+rVV10": 1.9, "HSE06-D3(BJ)": 1.79, "optB88-vdW": 1.54, "rev-vdW-DF2": 1.99, "ωB97M-V": 1.77}, "agreement": "The slab's 5 methods with dispersion agree on the sign, and span 0.45 eV, or 24% of r²SCAN+rVV10's value."}, {"quantity": "reaction energy with the by-product in the gas, from the reactants apart", "eV": {"r²SCAN+rVV10": 2.22, "HSE06-D3(BJ)": 2.14, "optB88-vdW": 2.0, "rev-vdW-DF2": 2.23, "ωB97M-V": 2.19}, "agreement": "The slab's 5 methods with dispersion agree on the sign, and span 0.23 eV, or 10% of r²SCAN+rVV10's value."}], "states": [{"state": "the saddle", "lengths_Å": {"Mo105–Cl104": 2.68, "Mo105–C126": 4.01, "Mo105–C127": 5.15, "Mo105–C128": 5.64, "Mo105–C129": 5.16, "Mo105–C130": 4.01, "Mo105–C131": 3.29}, "imaginary_wavenumber_per_cm": 49, "bonded_neighbours_Å": {"Cl104": "Si84 2.05, Mo105 2.68", "Mo105": "C112 2.18, C113 2.18, C110 2.19, C109 2.19, C111 2.20, C108 2.21, Cl104 2.68, Cl103 2.76", "C126": "C127 1.39, C131 1.40, C125 1.50", "C127": "H137 1.09, C128 1.39, C126 1.39", "C128": "H138 1.08, C127 1.39, C129 1.39", "C129": "H139 1.08, C130 1.39, C128 1.39", "C130": "H140 1.08, C129 1.39, C131 1.39", "C131": "H141 1.09, C130 1.39, C126 1.40"}, "bader_charges_e": {"Cl104": -0.81, "Mo105": 0.93, "C126": 0.0, "C127": -0.03, "C128": -0.02, "C129": -0.02, "C130": -0.02, "C131": -0.04}, "gap_eV": {"r²SCAN+rVV10": 1.31, "HSE06-D3(BJ)": 2.12}, "dipole_e_Å": -1.01}, {"state": "the surface after the step", "is": "a minimum", "lengths_Å": {"Mo105–Cl99": 2.63}, "bonded_neighbours_Å": {"Cl99": "Si75 2.04, Mo105 2.63", "Mo105": "C130 2.18, C127 2.19, C126 2.19, C129 2.20, C131 2.20, C128 2.21, Cl99 2.63, Cl104 2.65, Cl100 2.73"}, "bader_charges_e": {"Cl99": -0.82, "Mo105": 0.93}, "gap_eV": {"r²SCAN+rVV10": 1.28, "HSE06-D3(BJ)": 2.09}, "band_edges_from_the_vacuum_eV": {"r²SCAN+rVV10": {"highest_filled": -3.58, "lowest_empty": -2.3}, "HSE06-D3(BJ)": {"highest_filled": -4.13, "lowest_empty": -2.04}}, "dipole_e_Å": -1.08, "other_bonds_since_the_reactants": "Cl100–Mo105 and Cl104–Mo105 formed"}], "vibrations_at_its_top": {"method": "r²SCAN+rVV10, harmonic, with imaginary wavenumbers written as negative", "moving_atoms": "C16H20Cl2Mo", "zero_point_energy_less_the_reactants_eV": 0.02, "wavenumbers_per_cm": [3194, 3174, 3164, 3158, 3153, 3142, 3140, 3132, 3120, 3104, 3098, 3095, 3090, 3071, 3027, 3026, 3019, 3017, 3017, 2987, 1631, 1613, 1520, 1507, 1498, 1496, 1486, 1485, 1484, 1479, 1477, 1470, 1446, 1443, 1407, 1391, 1388, 1369, 1349, 1339, 1337, 1314, 1270, 1262, 1225, 1201, 1192, 1180, 1136, 1132, 1112, 1083, 1079, 1074, 1054, 1050, 1019, 1010, 1001, 999, 991, 988, 971, 969, 910, 875, 867, 855, 849, 835, 825, 796, 792, 786, 770, 764, 720, 647, 635, 634, 567, 562, 503, 487, 459, 438, 422, 418, 409, 369, 366, 357, 335, 319, 260, 225, 214, 184, 165, 157, 146, 145, 142, 126, 96, 92, 89, 80, 69, 64, 56, 50, 36, 35, 29, 20, -57]}, "positions_Å": {"the saddle": "Si84 -0.17 5.89 12.82; Cl104 -0.61 5.34 14.75; Mo105 -2.58 6.46 16.17; C106 -5.96 7.75 19.15; C107 -5.23 7.83 17.81; C108 -4.04 6.91 17.77; C109 -2.75 7.36 18.16; C110 -1.62 6.49 18.14; C111 -1.79 5.14 17.73; C112 -3.06 4.67 17.31; C113 -4.19 5.56 17.33; H114 -6.82 8.42 19.17; H115 -6.32 6.73 19.33; H116 -5.30 8.02 19.97; H117 -4.90 8.86 17.63; H118 -5.92 7.57 17.00; H119 -2.61 8.40 18.46; H120 -0.64 6.87 18.38; H121 -0.92 4.49 17.65; H122 -3.18 3.66 16.93; H123 -5.16 5.21 16.98; C124 -1.97 11.71 16.02; C125 -1.89 10.49 16.93; C126 -0.54 9.84 16.90; C127 0.48 10.31 17.73; C128 1.75 9.75 17.69; C129 2.02 8.70 16.82; C130 1.02 8.23 15.98; C131 -0.25 8.79 16.03; H132 -2.97 12.16 16.05; H133 -1.25 12.47 16.31; H134 -1.76 11.43 14.98; H135 -2.65 9.76 16.63; H136 -2.13 10.79 17.95; H137 0.27 11.12 18.42; H138 2.53 10.12 18.35; H139 3.01 8.26 16.79; H140 1.23 7.41 15.31; H141 -1.03 8.44 15.34", "the surface after the step": "Si84 -0.17 5.89 12.84; Cl104 -0.36 5.25 14.78; Mo105 -2.08 3.42 15.61; C124 -6.00 1.79 17.52; C125 -5.19 2.46 16.41; C126 -3.77 2.74 16.82; C127 -2.80 1.70 16.77; C128 -1.45 1.97 17.15; C129 -1.05 3.27 17.55; C130 -2.02 4.31 17.60; C131 -3.38 4.03 17.28; H132 -7.03 1.59 17.19; H133 -5.55 0.83 17.80; H134 -6.04 2.42 18.41; H135 -5.68 3.39 16.12; H136 -5.19 1.81 15.52; H137 -3.08 0.72 16.39; H138 -0.70 1.19 17.05; H139 -0.01 3.47 17.79; H140 -1.73 5.32 17.88; H141 -4.10 4.84 17.27"}, "notes_on_the_results": {"doubts": ["Its saddle is that of one stage of the reaction, and wasn't joined to the reactants and the product, so a higher one may lie on the way."]}}], "rates": {"about": "Rates are by transition-state theory, from each named method's energies on r²SCAN+rVV10's structures, with a value for each temperature. The spread is the range of the methods' logarithms. rev-vdW-DF2 and optB88-vdW are close kin, so their agreement shows little. Gases are ideal, with their translation, rigid rotation, symmetry number and spin. Calculated vibrations are r²SCAN+rVV10's harmonic ones, of the whole molecule and of the surface's light atoms that it engages. A small imaginary one counts as real, and any under 50 cm⁻¹ is raised to that. Every site is taken to cover 0.2 nm², to match the calculated one, to ignore its neighbours and to trap each molecule that strikes it while it's empty. Desorption follows from that by detailed balance. “At once” marks a constant over kT/h, about 10¹³ s⁻¹, where this theory fails and no spread is given. A reaction's rate is how fast an unreacted site is converted for good, if that were its only reaction. A product can fall back until its by-product leaves, or until a further step uses it up, which is assumed to take a second. Only the time that a site spends unreacted is counted, so a rate can exceed that step's. The rate includes the wait for a molecule, so it can't exceed the collisions, and methods that all reach that limit may still differ on the barrier. Tunnelling, other conformers and a weakly bound molecule's free gliding are left out, so the spread isn't the whole error. These are single steps on an ideal face, and not rates of growth.", "celsius": [150, 250, 350, 450], "gas_pressure_Pa": 10, "log10_collisions_with_a_site_per_second": [4.2, 4.1, 4.1, 4.0], "the_whole_molecule": {"vibrations": "calculated", "entropy_of_adsorption_J_per_mol_K_at_250_C_and_1_bar": -194, "desorption": {"log10_prefactor_per_second_at_250_C": 18.0, "arrhenius_activation_energy_eV_at_250_C": {"r²SCAN+rVV10": 0.53, "optB88-vdW": 0.77, "HSE06-D3(BJ)": 0.63, "ωB97M-V": 0.65}, "log10_rate_constant_per_second": {"r²SCAN+rVV10": [11.7, 12.9, "at once", "at once"], "rev-vdW-DF2": [12.5, "at once", "at once", "at once"], "optB88-vdW": [8.8, 10.6, 11.8, 12.6], "HSE06-D3(BJ)": [10.5, 12.0, 12.9, "at once"], "ωB97M-V": [10.3, 11.8, 12.8, "at once"], "spread": [3.7, null, null, null]}}, "log10_share_of_sites_taken_if_it_did_not_react": {"r²SCAN+rVV10": [-7.5, -8.8, -9.6, -10.2], "rev-vdW-DF2": [-8.3, -9.4, -10.2, -10.7], "optB88-vdW": [-4.7, -6.5, -7.7, -8.6], "HSE06-D3(BJ)": [-6.4, -7.9, -8.9, -9.6], "ωB97M-V": [-6.1, -7.7, -8.7, -9.4], "spread": [3.6, 2.9, 2.5, 2.1]}}, "reactions": [{"equation": "Mo(PhEt)₂ → Mo(PhEt)* + PhEt", "vibrations": "calculated", "over_its_transition_state_from_the_bound_molecule": {"log10_prefactor_per_second_at_250_C": 13.5, "arrhenius_activation_energy_eV_at_250_C": {"r²SCAN+rVV10": 2.57, "rev-vdW-DF2": 2.59, "optB88-vdW": 2.44, "HSE06-D3(BJ)": 2.55, "ωB97M-V": 2.55}, "log10_rate_constant_per_second": {"r²SCAN+rVV10": [-17.1, -11.2, -7.3, -4.4], "rev-vdW-DF2": [-17.3, -11.4, -7.4, -4.6], "optB88-vdW": [-15.6, -10.0, -6.3, -3.5], "HSE06-D3(BJ)": [-16.9, -11.1, -7.2, -4.3], "ωB97M-V": [-16.9, -11.1, -7.2, -4.3], "spread": [1.7, 1.4, 1.1, 1.1]}}, "log10_chance_that_a_colliding_molecule_reacts_before_it_leaves": {"r²SCAN+rVV10": [-28.7, -24.1, -21.0, -18.7], "rev-vdW-DF2": [-29.8, -25.0, -21.7, -19.3], "optB88-vdW": [-24.5, -20.6, -18.0, -16.1], "HSE06-D3(BJ)": [-27.4, -23.1, -20.1, -17.9], "ωB97M-V": [-27.2, -22.9, -19.9, -17.8], "spread": [5.3, 4.4, 3.7, 3.2]}, "log10_rate_per_site_per_second": {"r²SCAN+rVV10": [-24.6, -20.0, -16.9, -14.6], "rev-vdW-DF2": [-25.6, -20.9, -17.6, -15.2], "optB88-vdW": [-20.3, -16.5, -14.0, -12.1], "HSE06-D3(BJ)": [-23.3, -19.0, -16.0, -13.9], "ωB97M-V": [-23.1, -18.8, -15.9, -13.7], "spread": [5.3, 4.4, 3.6, 3.1]}}]}, "run_times": ["placing of the adsorbate's starts, by geometry alone: 8 s on 4 vCPUs (Intel Xeon).", "relaxations with a learned potential, and not DFT, 2 runs (141 atoms): 2 to 49 s each on one shared H100.", "anneals by molecular dynamics, and relaxations with a learned potential, and not DFT, 2 runs (123 to 141 atoms): 42 to 65 s each on one shared H100.", "search for poses with the learned potential PET-MAD-S 1.6.0 and D3 (141 atoms): 1,293 s on 16 vCPUs (Intel Xeon).", "r²SCAN+rVV10 relaxation, with the learned potential PET-MAD choosing the steps, 12 runs (104 to 141 atoms): 36 to 1,179 s each on 16 vCPUs (AMD EPYC, Intel Xeon).", "r²SCAN+rVV10 single point, with a search for lower electronic states, 7 runs (104 to 141 atoms): 57 to 554 s each on 16 vCPUs (AMD EPYC, Intel Xeon).", "r²SCAN+rVV10 relaxation of a molecule in the DFT code, with the learned potential PET-MAD choosing the steps, 2 runs (37 atoms): 103 to 442 s each on 16 vCPUs (AMD EPYC).", "r²SCAN+rVV10 single point of a molecule in the DFT code, with a search for lower electronic states (37 atoms): 60 s on 16 vCPUs (AMD EPYC).", "search for the step's paths with the learned potential PET-MAD and D3(BJ) (141 atoms): 9,769 s on 16 vCPUs (AMD EPYC).", "first guesses at the step's saddles with the learned potential PET-MAD and D3(BJ) (141 atoms): 630 s on 16 vCPUs (AMD EPYC).", "searches for saddles and their ends with a learned potential, and not DFT, 3 runs (141 atoms): 15 to 548 s each on one shared H100.", "turning groups about their bonds, with no energies: 3 s on 4 vCPUs (AMD EPYC).", "checks of the proposed structures with the learned potential PET-MAD and D3(BJ) (141 atoms): 768 s on 8 vCPUs (AMD EPYC).", "r²SCAN+rVV10 search for saddles and their ends in the DFT code, with the learned potential PET-MAD choosing the steps (141 atoms): 7,377 s on 32 vCPUs (AMD EPYC).", "search for the lowest product with the learned potential PET-MAD and D3(BJ) (141 atoms): 617 s on 16 vCPUs (AMD EPYC).", "r²SCAN+rVV10 relaxation of a molecule in the DFT code, with the learned potential PET-MAD choosing the steps (18 atoms): 87 s on 8 vCPUs (Intel Xeon).", "r²SCAN+rVV10 single point of a molecule in the DFT code, with a search for lower electronic states (18 atoms): 164 s on 8 vCPUs (Intel Xeon).", "r²SCAN+rVV10 search near a path's top in the DFT code, with the learned potential PET-MAD choosing the steps (141 atoms): 1,188 s on 16 vCPUs (Intel Xeon).", "rev-vdW-DF2 single point, with a search for lower electronic states, 4 runs (104 to 141 atoms): 75 to 131 s each on 16 vCPUs (AMD EPYC, Intel Xeon).", "optB88-vdW single point, with a search for lower electronic states, 4 runs (104 to 141 atoms): 86 to 221 s each on 16 vCPUs (AMD EPYC, Intel Xeon).", "HSE06-D3(BJ) single point, with a search for lower electronic states, 4 runs (104 to 141 atoms): 278 to 540 s each on 16 vCPUs (AMD EPYC, Intel Xeon).", "ωB97M-V single point, with a search for lower electronic states, 4 runs (104 to 141 atoms): 385 to 2,902 s each on 16 vCPUs (AMD EPYC, Intel Xeon).", "rev-vdW-DF2 single point of a molecule in the DFT code, with a search for lower electronic states (37 atoms): 53 s on 16 vCPUs (AMD EPYC).", "optB88-vdW single point of a molecule in the DFT code, with a search for lower electronic states (37 atoms): 33 s on 16 vCPUs (AMD EPYC).", "HSE06-D3(BJ) single point of a molecule in the DFT code, with a search for lower electronic states (37 atoms): 13 s on one H200.", "ωB97M-V single point of a molecule in the DFT code, with a search for lower electronic states (37 atoms): 24 s on one H200.", "rev-vdW-DF2 single point of a molecule in the DFT code, with a search for lower electronic states (18 atoms): 76 s on 8 vCPUs (Intel Xeon).", "optB88-vdW single point of a molecule in the DFT code, with a search for lower electronic states (18 atoms): 68 s on 8 vCPUs (Intel Xeon).", "HSE06-D3(BJ) single point of a molecule in the DFT code, with a search for lower electronic states (18 atoms): 89 s on 8 vCPUs (Intel Xeon).", "ωB97M-V single point of a molecule in the DFT code, with a search for lower electronic states (18 atoms): 182 s on 8 vCPUs (Intel Xeon).", "r²SCAN+rVV10 force constants by finite differences in the DFT code, 11 runs (37 to 141 atoms): 163 to 3,620 s each on 16 vCPUs (AMD EPYC, Intel Xeon).", "r²SCAN+rVV10 force constants by finite differences in the DFT code (18 atoms): 2,379 s on 8 vCPUs (Intel Xeon)."]}